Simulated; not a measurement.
{"formula": "TaIr3", "space_group": "Pm-3m", "property": "surface energy and work function", "of": {"face": "(1 0 0)", "terminations": ["TaIr, with 2 Ir at 1.95 Å beneath it as cut", "2 Ir, with TaIr at 1.95 Å beneath it as cut"]}, "method": {"name": "r²SCAN on a slab", "program": "dft", "known_error": "In our r²SCAN tests, work functions were 0.2 eV too low on average and up to 0.7 (37 faces of 16 crystals), and five elements' mean surface energies within 21% of measurement; compounds' are untested."}, "notes": ["The surface stress is rough: in our test on one face of a metal, it went from 0.8 to 1.9 N/m with the mesh and the thickness.", "The cut breaks 26.3 Ir–Ir (2.76 Å) and 26.3 Ta–Ir (2.76 Å) bonds per nm², for the two new faces together.", "The slab's two sides differ, so its energy and stress are their means, and any pair of numbers is in the order of the terminations.", "The slab is bare and stoichiometric. A learned potential (PET-OMat) chose its cut and starting positions, from which r²SCAN relaxed it, with its middle held. A reconstruction may have been missed, and no other thickness was tried.", "The values leave out spin–orbit coupling."], "values": {"mean_surface_energy_J_per_m2": 3.57, "work_function_eV": [5.06, 4.96], "mean_tensile_surface_stress_averaged_over_directions_N_per_m": 3.4, "outer_atoms_move_out_from_slab_middle_A": [{"Ta": -0.05, "Ir": -0.04}, {"Ir": -0.1}]}, "structure": {"cell": {"a": 3.898}, "sites": [["Ta", "1a", 0, 0, 0], ["Ir", "3c", 0, 0.5, 0.5]], "relaxed_in": "r²SCAN", "starting_structure": "a measured one from the Crystallography Open Database", "slab": {"atoms": 16, "thickness_A": 15.6, "surface_cell": {"a": 3.9, "b": 3.9, "gamma": 90.0}}}, "ground_state": {"method": "r²SCAN", "program": "dft", "energy_above_hull_meV_per_atom": 0, "magnetic_order": "none"}, "notes_on_the_results": {"notes": ["Another cut of this face gives 3.59 J/m²."]}, "run_times": {"this_property": ["The learned potential PET-OMat, first guess at the structure, which DFT may not use (4 atoms): 6 s on 4 vCPUs (AMD EPYC).", "The learned potential PET-OMat, screening and relaxations of candidate slabs, 3 runs (at most 112 atoms): from 17 s (1 face) to 72 s (8 faces) on 16 vCPUs (AMD EPYC), summing to 1.9 min.", "r²SCAN relaxation in a fixed cell, 5 runs (cell with vacuum): from 44 s (16 atoms, 100 k-points, 3 steps) to 6.0 min (48 atoms, 35 k-points, 3 steps) on 16 vCPUs (AMD EPYC), summing to 11 min.", "r²SCAN single point, 4 runs (cell with vacuum): from 23 s (28 atoms, 100 k-points) to 2.1 min (48 atoms, 70 k-points) on 16 vCPUs (AMD EPYC), summing to 4.7 min.", "r²SCAN single point, 6 runs: from 8 s (4 atoms, 3,332 k-points) to 1.8 min (8 atoms, 1,680 k-points) on 4 vCPUs (AMD EPYC), summing to 4.2 min.", "Together these used 5.1 vCPU-hours.", "These runs were for 5 cuts of its faces together."]}}